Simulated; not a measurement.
{"formula": "Ca5Cu2Zn", "space_group": "I4/mcm", "property": "plasma frequency and Fermi velocity", "method": {"name": "r²SCAN", "program": "The DFT code and BoltzTraP2 26.3.1", "known_error": "In our tests on 28 metals, its plasma frequencies missed the measured ones by 13% in the median and were mostly too high, most of all in the magnets Fe and FeSn, at 1.7 and 2.6 times the measured."}, "notes": ["BoltzTraP2 interpolated the bands from 2266 irreducible k-points. The sums over the Fermi surface are at 300 K, without spin–orbit coupling. The plasma frequency is Drude's, unscreened. All electrons are taken to have one mean free path λ, which isn't calculated. Correlations that make electrons heavier are left out."], "values": {"plasma_frequency_eV": 3.2, "rms_fermi_velocity_1e5_m_per_s": 4.19, "resistivity_times_mean_free_path_1e-16_ohm_m2": 21.0, "lowest_plasma_frequency_eV": 2.91, "highest_plasma_frequency_eV": 3.34, "resistivity_times_mean_free_path_along_best_axis_1e-16_ohm_m2": 19.2, "resistivity_times_mean_free_path_along_worst_axis_1e-16_ohm_m2": 25.6}, "structure": {"cell": {"a": 7.781, "c": 14.647}, "sites": [["Ca", "4c", 0, 0, 0], ["Ca", "16l", 0.171, 0.671, 0.1419], ["Cu", "8h", 0.389, 0.889, 0], ["Zn", "4a", 0, 0, 0.25]], "relaxed_in": "r²SCAN", "starting_structure": "a calculated one from the Alexandria database"}, "ground_state": {"method": "r²SCAN", "program": "dft", "energy_above_hull_meV_per_atom": 3, "magnetic_order": "none"}, "notes_on_the_results": {"notes": ["The plasma frequency is 3.34 eV in the ab plane and 2.91 along c, with a root mean square of 3.20. On their own k-mesh, these sums have 0.62 states per eV and atom at the Fermi level.", "The resistivity times λ is 19.2 × 10⁻¹⁶ Ω m² in the ab plane and 25.6 along c, with a harmonic mean of 21.0."]}, "run_times": {"this_property": ["r²SCAN single point with band energies, 13 runs (16 atoms, 5×5×5 k-mesh): from 13 s (bands at 27 k-points) to 70 s (bands at 755 k-points) on 16 vCPUs (AMD EPYC), summing to 9.2 min.", "BoltzTraP2, band interpolation and Boltzmann transport, 6 runs (16 atoms): from 2 s (11 bands, 50 irreducible k-points) to 40 s (11 bands, 2,266 irreducible k-points) on 4 vCPUs (AMD EPYC), summing to 59 s.", "Together these used 2.5 vCPU-hours."]}}